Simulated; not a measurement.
{"formula": "Ta4W3Ru", "space_group": "Pmmm", "property": "plasma frequency and Fermi velocity", "method": {"name": "r²SCAN", "program": "The DFT code and BoltzTraP2 26.3.1", "known_error": "In our tests on 28 metals, its plasma frequencies missed the measured ones by 13% in the median and were mostly too high, most of all in the magnets Fe and FeSn, at 1.7 and 2.6 times the measured."}, "notes": ["BoltzTraP2 interpolated the bands from 1740 irreducible k-points. The sums over the Fermi surface are at 300 K, without spin–orbit coupling. The plasma frequency is Drude's, unscreened. All electrons are taken to have one mean free path λ, which isn't calculated. Correlations that make electrons heavier are left out."], "values": {"plasma_frequency_eV": 5.65, "rms_fermi_velocity_1e5_m_per_s": 7.13, "resistivity_times_mean_free_path_1e-16_ohm_m2": 11.7, "lowest_plasma_frequency_eV": 5.31, "highest_plasma_frequency_eV": 6.08, "resistivity_times_mean_free_path_along_best_axis_1e-16_ohm_m2": 10.0, "resistivity_times_mean_free_path_along_worst_axis_1e-16_ohm_m2": 13.5}, "structure": {"cell": {"a": 3.202, "b": 4.547, "c": 9.074}, "sites": [["Ta", "1a", 0, 0, 0], ["Ta", "1c", 0, 0, 0.5], ["Ta", "2r", 0, 0.5, 0.2523], ["W", "1f", 0.5, 0.5, 0], ["W", "2s", 0.5, 0, 0.2528], ["Ru", "1h", 0.5, 0.5, 0.5]], "relaxed_in": "r²SCAN", "starting_structure": "a calculated one from the Alexandria database"}, "ground_state": {"method": "r²SCAN", "program": "dft", "energy_above_hull_meV_per_atom": 4, "magnetic_order": "none"}, "notes_on_the_results": {"notes": ["The plasma frequency is 6.08 eV along a, 5.53 along b and 5.31 along c, with a root mean square of 5.65. On their own k-mesh, these sums have 0.40 states per eV and atom at the Fermi level.", "The resistivity times λ is 10.0 × 10⁻¹⁶ Ω m² along a, 12.0 along b and 13.5 along c, with a harmonic mean of 11.7."]}, "run_times": {"this_property": ["r²SCAN single point with band energies (8 atoms, 324 k-points, bands at 112 k-points): 24 s on 4 vCPUs (AMD EPYC).", "r²SCAN single point with band energies, 7 runs (8 atoms, 324 k-points): from 7 s (bands at 320 k-points) to 24 s (bands at 870 k-points) on 16 vCPUs (AMD EPYC), summing to 90 s.", "BoltzTraP2, band interpolation and Boltzmann transport, 4 runs (8 atoms, 8 bands): from 10 s (112 irreducible k-points) to 23 s (1,740 irreducible k-points) on 4 vCPUs, summing to 54 s.", "Together these used 29 vCPU-minutes."]}}